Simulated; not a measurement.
{"formula": "Ba2Pt4Zn3Sn", "space_group": "P-4m2", "property": "orbital make-up of the electronic states", "method": {"name": "r²SCAN, with Löwdin's projections of the states", "program": "our DFT code", "known_error": "In our tests on 61 crystals, our DFT code and VASP agreed within 0.05 eV on a centre and 1 point on a share nine times in ten, but another choice of orbitals often changes a share by 10 to 60% of itself, and typically moves a centre by 0.1 eV, or by 0.3 for an early metal's d and 0.7 for a metal's p."}, "notes": ["Our DFT code projects the states on free atoms' orbitals, made orthogonal by Löwdin's method, and our own script averages over energy, so counts and shares are approximate.", "A shell's centre is the mean energy of the middle 80% of its filled states, over all its element's atoms, and its marks are the means around their 10% and 90% points. Its count includes its share of the bonds, so a formally empty shell has one too.", "In our tests against measurement (in arXiv:1505.05245 and arXiv:2007.11150), r²SCAN put the d states of Zn and Cd 1.6 to 3.2 eV too high.", "Energies are from the Fermi level, and states are counted down to −12 eV, or −17 for Ba 5p, Zn 3d, Sn 5s and Sn 5p. A shell may have gaps between its marks, so its centre is a mean and needn't be a level. Weight in a distant band can pull a mark far out, and the centre too.", "Densities of states are of both spins, and are converged to about 5%, except beside narrow peaks and in dips. Those at the Fermi level are averaged over about 0.1 eV, so beside a steep edge they take in its tail.", "The rest of the states lies in shells that aren't named, such as most elements' outer s, or in no orbital, as between the atoms. Most metals' empty p shells aren't projected on, so their neighbours' counts and shares take in part of that weight.", "The empty d shell of Ba is projected on for the shares, and not for the counts.", "The d shell of Ba is wide enough to take in part of the neighbours' states, so its weight at the Fermi level can be too high.", "These states are calculated without spin–orbit coupling, which would split Ba 5p, Pt 5d and Sn 5p."], "values": {"filled_shells": {"Ba 5p": {"electrons_per_atom": 6.0, "centre_eV": -13.29, "lower_mark_eV": -13.4, "upper_mark_eV": -12.4}, "Pt 5d": {"electrons_per_atom": 9.3, "centre_eV": -3.05, "lower_mark_eV": -4.7, "upper_mark_eV": -1.9}, "Zn 3d": {"electrons_per_atom": 10.0, "centre_eV": -7.21, "lower_mark_eV": -7.4, "upper_mark_eV": -6.8}, "Sn 5s": {"electrons_per_atom": 1.6, "centre_eV": -7.54, "lower_mark_eV": -9.3, "upper_mark_eV": -1.5}, "Sn 5p": {"electrons_per_atom": 3.0, "centre_eV": -3.45, "lower_mark_eV": -6.6, "upper_mark_eV": -0.4}}, "states_at_the_fermi_level_per_eV_per_atom": 0.43, "mean_states_per_eV_per_atom_in_ranges_from_the_fermi_level": {"−1.5 to 0 eV": 0.36, "−0.3 to 0 eV": 0.46, "0 to 0.3 eV": 0.44, "0 to 1.5 eV": 0.45}, "shares_at_the_fermi_level_percent": {"Pt 5d": 26, "Ba 5d": 20, "Sn 5p": 18, "Sn 5s": 1, "Zn 3d": 1, "the rest": 34}, "states_at_the_fermi_level_per_eV_per_atom_of_its_element": {"Ba 5d": 0.43, "Pt 5d": 0.28, "Zn 3d": 0.007, "Sn 5s": 0.051, "Sn 5p": 0.77}}, "structure": {"cell": {"a": 4.489, "c": 10.684}, "sites": [["Ba", "2g", 0, 0.5, 0.2353], ["Pt", "1a", 0, 0, 0], ["Pt", "1b", 0.5, 0.5, 0], ["Pt", "2g", 0, 0.5, 0.6335], ["Zn", "1c", 0.5, 0.5, 0.5], ["Zn", "2g", 0, 0.5, 0.8789], ["Sn", "1d", 0, 0, 0.5]], "relaxed_in": "r²SCAN", "starting_structure": "a calculated one from the Alexandria database"}, "ground_state": {"method": "r²SCAN", "program": "our DFT code", "energy_above_hull_meV_per_atom": 75, "magnetic_order": "none"}, "notes_on_the_results": {"notes": ["Within 1.5 eV of the Fermi level the density of states, per eV and atom and averaged over about 0.1 eV, is highest (0.50) at +0.55 eV. Within 1.5 eV of the Fermi level it is lowest (0.21) at −0.55 eV."]}, "run_times": {"this_property": ["Our DFT code, r²SCAN single point with density of states, 2 runs (10 atoms, 256 k-points, 1,350-point k-mesh for the density of states): 22 to 43 s each on 16 vCPUs.", "Of these, the runs added for the analysis of the shells (methods run: r²SCAN) used 11 vCPU-minutes.", "Of these, the runs added for the analysis of the Fermi level (methods run: r²SCAN) used 5.9 vCPU-minutes.", "A calculation may also rest on runs that weren't added for it."]}}